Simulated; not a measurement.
{"formula": "Nb2Ga", "space_group": "P4_2/mnm", "property": "plasma frequency and Fermi velocity", "method": {"name": "r²SCAN", "program": "The DFT code and BoltzTraP2 26.3.1", "known_error": "In our tests on 28 metals, its plasma frequencies missed the measured ones by 13% in the median and were mostly too high, most of all in the magnets Fe and FeSn, at 1.7 and 2.6 times the measured."}, "notes": ["BoltzTraP2 interpolated the bands from 728 irreducible k-points. The sums over the Fermi surface are at 300 K, without spin–orbit coupling. The plasma frequency is Drude's, unscreened. All electrons are taken to have one mean free path λ, which isn't calculated. Correlations that make electrons heavier are left out."], "values": {"plasma_frequency_eV": 2.21, "rms_fermi_velocity_1e5_m_per_s": 2.18, "resistivity_times_mean_free_path_1e-16_ohm_m2": 24.8, "lowest_plasma_frequency_eV": 2.17, "highest_plasma_frequency_eV": 2.28, "resistivity_times_mean_free_path_along_best_axis_1e-16_ohm_m2": 24.7, "resistivity_times_mean_free_path_along_worst_axis_1e-16_ohm_m2": 25.1}, "structure": {"cell": {"a": 9.896, "c": 5.147}, "sites": [["Nb", "4f", 0.3966, 0.3966, 0], ["Nb", "8i", 0.1285, 0.4643, 0], ["Nb", "8j", 0.1813, 0.1813, 0.252], ["Ga", "2a", 0, 0, 0], ["Ga", "8i", 0.0676, 0.7373, 0]], "relaxed_in": "r²SCAN", "starting_structure": "a calculated one from the Alexandria database"}, "ground_state": {"method": "r²SCAN", "program": "dft", "energy_above_hull_meV_per_atom": 13, "magnetic_order": "none"}, "notes_on_the_results": {"notes": ["The plasma frequency is 2.17 eV in the ab plane and 2.28 along c, with a root mean square of 2.21. On their own k-mesh, these sums have 0.66 states per eV and atom at the Fermi level.", "The resistivity times λ is 24.7 × 10⁻¹⁶ Ω m² in the ab plane and 25.1 along c, with a harmonic mean of 24.8."]}, "run_times": {"this_property": ["r²SCAN single point with band energies, 10 runs (30 atoms, 80 k-points): from 26 s (bands at 27 k-points) to 2.6 min (bands at 309 k-points) on 16 vCPUs, summing to 14 min.", "BoltzTraP2, band interpolation and Boltzmann transport, 5 runs (30 atoms): from 3 s (15 bands, 27 irreducible k-points) to 10 s (18 bands, 728 irreducible k-points) on 4 vCPUs (AMD EPYC), summing to 24 s.", "Together these used 3.6 vCPU-hours."]}}